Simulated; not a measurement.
{"formula": "Co9FeO20", "space_group": "P-1", "property": "Bader charges", "method": {"name": "r²SCAN+U+rVV10 (U = 2.3 eV on Co and 2.5 eV on Fe), with Bader's analysis of the density", "program": "our DFT code", "known_error": "In our tests on over 100 crystals, our DFT code's and VASP's mean charges of an element differed by 0.01 e in the median, and by about 0.3 e at most, in perchlorates, where our DFT code's match a calculation with all the electrons."}, "notes": ["Sites are numbered by element in the order of the structure's list, and are given only where an element's atoms differ by 0.05 e or more.", "A Bader charge is not an oxidation state: in a salt it's usually smaller, and in an alloy it also counts how the atoms share the space.", "Our own script averages the atoms' charges, and gives any maximum of the density on a bond between two like atoms of a non-metal or metalloid to those atoms.", "The remaining notes are on the crystal's structure and ground state.", "In our tests on oxides, the gap in r²SCAN with a U missed measured ones by 0.5 eV on average, and was about as often too wide as too narrow.", "r²SCAN+U+rVV10 can choose the wrong magnetic order, or give one to a crystal that really has none."], "values": {"mean_charges_e": {"Co": 1.68, "Fe": 1.97, "O": -0.85}, "charges_of_unlike_sites_e": {"O1": -0.84, "O2": -0.84, "O3": -0.84, "O4": -0.88, "O5": -0.89, "O6": -0.84, "O7": -0.84, "O8": -0.83, "O9": -0.88, "O10": -0.85}, "mean_basin_volumes_Å3": {"Co": 6.7, "Fe": 6.8, "O": 11.6}}, "structure": {"cell": {"a": 4.893, "b": 7.398, "c": 8.904, "alpha": 78.99, "beta": 84.6, "gamma": 71.42}, "sites": [["Co", "1a", 0, 0, 0], ["Co", "2i", 0.1018, 0.299, 0.4977], ["Co", "2i", 0.2, 0.6, 1], ["Co", "2i", 0.2972, 0.9016, 0.5013], ["Co", "2i", 0.4, 0.2, 0], ["Fe", "1h", 0.5, 0.5, 0.5], ["O", "2i", 0.0307, 0.0773, 0.6057], ["O", "2i", 0.0739, 0.2234, 0.894], ["O", "2i", 0.1264, 0.3767, 0.1058], ["O", "2i", 0.1662, 0.5222, 0.392], ["O", "2i", 0.2117, 0.6857, 0.6103], ["O", "2i", 0.2739, 0.8233, 0.8942], ["O", "2i", 0.3262, 0.9766, 0.106], ["O", "2i", 0.3777, 0.1198, 0.3931], ["O", "2i", 0.4266, 0.2764, 0.6059], ["O", "2i", 0.4738, 0.4234, 0.8939]], "relaxed_in": "r²SCAN+U+rVV10 (U = 2.3 eV on Co and 2.5 eV on Fe)", "starting_structure": "a calculated one from the Materials Project"}, "ground_state": {"method": "r²SCAN+U+rVV10", "program": "our DFT code", "energy_above_hull_meV_per_atom": 220, "magnetic_order": "antiferromagnetic"}, "run_times": {"this_property": ["Our DFT code, r²SCAN+U+rVV10 single point with Bader charges (60 atoms, 96 k-points, spin-polarised): 22 min on 16 vCPUs (AMD EPYC)."]}}